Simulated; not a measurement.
{"material": "amorphous La oxynitride with 21% N", "nominal_atomic_percent": {"La": 42.42, "N": 12.09, "O": 45.49}, "how_its_cells_were_made": "The learned potential PET-MAD-S 1.6 cooled 6 melts of about 99 atoms (starting temperature 3800 to 4100 K) at 85 to 270 K/ps, with its pressure corrected to DFT's, to 45% of their starting temperature, and then to 300 K in a few ps. VASP, in r²SCAN+rVV10 without spin, then relaxed each glass's atoms and volume at 0 K. Springs kept the hot anions from pairing. So fast a quench leaves more disorder than a real glass has, and the composition may really crystallise or unmix.", "remarks": ["Some of these results are doubtful; see the notes after them."], "cells": 5, "density": {"method": "The volume that VASP's r²SCAN+rVV10 gave after the learned potential's quench.", "known_error": "It was 4% from the measured density (root mean square) in 45 oxide glasses and dense films.", "g_per_cm3": 6.03}, "thermal_conductivity": {"method": "Calculated by the harmonic theory of Allen and Feldman, in r²SCAN+rVV10 without spin, by our plane-wave PAW DFT code. That relaxed each cell's atoms again at its volume, to 0.003 eV/Å, and found its force constants by perturbation theory, at 500 eV and Γ. They were interpolated to 4×4×4 wavevectors, with the long-ranged forces of the Born charges. A mode's diffusivity sums its couplings to the others by the heat flux, and we gave that sum's delta function a Gaussian's standard deviation of 0.74 meV, which is four spacings of the lower half of the modes. The modes have Bose–Einstein statistics, and the structure is frozen at every temperature. Anharmonicity, the long free paths of sound waves, any electrons' heat and a film's interfaces are left out.", "known_error": "It usually reads low, and it failed its check on films. For about 55 bulk oxide glasses at room temperature, it gave a median 0.8 of the measured value, and 0.65 to 1.1 for eight in ten. About a quarter of those were measured as diffusivities, which we multiplied by our own heat capacities. For 19 oxide and nitride films the median was 0.8 too, but that range was 0.5 to 1.6, and it predicted the changes between one laboratory's films no better than assuming none. In–Zn and In–Ga–Zn oxides read 0.45 to 0.75, and no oxide of Hf or Zr could be checked. Other temperatures are nearly unchecked, and the cold values can be much lower still, as Si₃N₄'s was at 100 K.", "numerical_tests": "In tests on three to fourteen oxide cells each, other k-points, a higher cutoff or HSE06 moved the value at 300 K by under 2%. Twice the atoms moved Al₂O₃'s by 2%, and SiO₂'s by −1 ± 8%. VASP's force constants, with our own sum, agreed within 3% in two cells.", "cautions": ["Some of these results are doubtful; see the notes after them."], "at_300_k_w_per_m_k": 0.677, "its_standard_error_over_the_cells": 0.01, "by_cell_at_300_k_w_per_m_k": {"1": 0.681, "2": 0.667, "3": 0.666, "4": 0.715, "5": 0.656}, "thermal_diffusivity_at_300_k_mm2_per_s": 0.351, "by_temperature_w_per_m_k": {"100 K": 0.429, "150 K": 0.541, "200 K": 0.608, "250 K": 0.65, "300 K": 0.677, "400 K": 0.708, "500 K": 0.723, "600 K": 0.732}, "notes_on_the_results": {"cautions": ["In cell 5, the Bragg reflections are near or over our limit for a glass, so there may be some crystalline order.", "In cell 3, some interpolated modes away from Γ are imaginary, and are left out."]}}, "minimum_thermal_conductivity": {"method": "Cahill and Pohl's formula, for comparison, with the speeds of sound from Voigt's averages of VASP's r²SCAN+rVV10 elastic constants. For those a learned potential proposed how the ions follow a strain.", "known_error": "For about 75 oxides and nitrides, the value at 300 K was a median 1.0 times the measured one, and 0.7 to 1.6 for eight in ten. Such cells' Young's moduli average about a fifth under the measured ones, so the speeds are probably a tenth low.", "longitudinal_and_transverse_speeds_km_per_s": [4.07, 2.04], "at_300_k_w_per_m_k": 0.61, "at_high_temperature_w_per_m_k": 0.64}, "thermodynamics": {"method": "Our harmonic sums over the same r²SCAN+rVV10 modes of our DFT code, at constant volume.", "known_error": "They weren't checked against measurements. They leave out anharmonicity, expansion, the glass transition and the configurational entropy.", "heat_capacity_j_per_g_k": {"100 K": 0.176, "150 K": 0.239, "200 K": 0.278, "250 K": 0.304, "300 K": 0.32, "400 K": 0.339, "500 K": 0.348, "600 K": 0.354}, "vibrational_entropy_at_300_k_j_per_k_and_mole_of_atoms": 28.3, "zero_point_energy_mev_per_atom": 45.3}, "vibrations": {"method": "Our sums over the same harmonic r²SCAN+rVV10 modes and Allen–Feldman diffusivities of our DFT code, with the cells pooled. A participation ratio is 1 where all atoms share a mode's energy equally.", "known_error": "They weren't checked against measurements. In four cells of various glasses, VASP's wavenumbers agreed within about 5 cm⁻¹ (root mean square). So small a cell describes the lowest band poorly, and overstates a localised mode's participation ratio.", "columns": ["per cent of the modes", "their mean diffusivity in mm²/s", "per cent of the conductivity at 300 K", "their mean participation ratio at Γ", "per cent of the infrared intensity at Γ, by the Born charges of every cell"], "by_wavenumber_per_cm": {"0 to 50": [4.4, 0.669, 9.6, 0.28, 0.4], "50 to 100": [14.2, 0.492, 22.6, 0.31, 1.9], "100 to 150": [14.5, 0.419, 19.3, 0.34, 4.2], "150 to 200": [12.2, 0.301, 11.4, 0.4, 11.4], "200 to 250": [10.4, 0.261, 8.1, 0.37, 22.9], "250 to 300": [11.5, 0.284, 9.3, 0.33, 24.3], "300 to 350": [11.0, 0.272, 8.1, 0.31, 19.3], "350 to 400": [6.9, 0.216, 3.8, 0.28, 8.9], "400 to 450": [1.9, 0.171, 0.8, 0.26, 1.3], "450 to 500": [4.7, 0.319, 3.2, 0.31, 1.8], "500 to 550": [4.8, 0.293, 2.8, 0.25, 1.9], "550 to 600": [2.9, 0.211, 1.1, 0.13, 1.2], "600 to 650": [0.5, 0.13, 0.1, 0.05, 0.4]}}, "dielectric_response": {"method": "Perturbation theory in r²SCAN+rVV10 by our DFT code, on a shifted 2×2×2 mesh, with the ions' part from the harmonic modes at Γ. One soft mode can dominate that part in a cell, so these are medians over every cell.", "known_error": "These weren't themselves checked against measurements. In 356 oxide cells both constants were a median 2% above those of a method in VASP, whose static constant erred by about 25% against measured oxides. That one was 1.6 to 1.8 times too high for five of nine films with much La or Zr, and only 0.4 to 0.6 of the four highest measured constants, those of Nb₂O₅, SrTa₂O₆, LaLuO₃ and a bismuth borate.", "electronic_dielectric_constant": 4.97, "static_dielectric_constant": 27.6, "mean_born_charges_e": {"La": 3.93, "N": -3.44, "O": -2.75}}, "notes_on_the_results": {"remarks": ["2 of the 6 melts showed Bragg peaks at first, and ended amorphous only when cooled again, faster.", "1 of the 6 melts ended with crystallites or stacked layers, and is left out."]}, "run_times": ["r²SCAN+rVV10 relaxation, perturbation theory with a field and Allen–Feldman sums in our DFT code, 5 runs (99 atoms): 726 to 802 s each on 16 vCPUs (AMD EPYC)."]}